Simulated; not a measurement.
{"formula": "TlBiTe2", "space_group": "R-3m", "property": "point defect", "of": {"defect": "Tl on Bi's site"}, "method": {"name": "r²SCAN+rVV10 supercell at one k-point, searched from several starting structures in PBEsol, corrected for its size, and set against HSE06's band edges", "program": "VASP 6.6.1, with our DFT code for the band edges and the permittivity, and pydefect 0.10.1 for the correction"}, "notes": ["Charges from 0 to −2 were calculated, in a supercell of 48 atoms whose images lie 12.2 Å apart. There, at one mean-value k-point, away from Γ, VASP relaxed eight defect structures with PBEsol, and then, with r²SCAN+rVV10, the best at each charge that the defect held. A relaxation stops, often at its first step in the second functional, once it is predicted to gain under 4 meV more in the first or 8 meV in the second, and that gain is counted. One that runs out of steps may have up to 50 meV left. The size correction (after Kumagai and Oba) uses a static permittivity of 65 to 114 by axis.", "The remaining notes are on the crystal's structure and ground state.", "Without spin–orbit coupling, the gap in r²SCAN+rVV10 of a compound of Pb, Bi or Po can be far wider than the real one, as it is in PbTe and Bi₂Te₃.", "With spin–orbit coupling a gap in r²SCAN+rVV10 is usually too narrow, so it needn't be nearer the real one than the gap without."], "values": {"host_band_gap_eV": 0.67, "stable_charges": [0, -1, -2], "further_charges_may_be_stable": true, "transition_levels": [{"charges": "0/-1", "above_valence_band_eV": 0.06, "below_conduction_band_eV": 0.61, "kind": "probably a shallow acceptor"}, {"charges": "-1/-2", "above_valence_band_eV": 0.06, "below_conduction_band_eV": 0.61}], "formation_energy_with_fermi_level_at_valence_band_top_eV": {"0": 0.61, "-1": 0.67, "-2": 0.73}, "formation_energy_with_fermi_level_in_mid_gap_eV": 0.06, "growth_for_these_energies": {"favours_the_defect": "most", "chemical_potentials_from_elements_at_0_K_eV": {"Tl": -0.55, "Bi": -0.83}, "in_equilibrium_with": ["elemental Te", "solid Tl₉BiTe₆ from the Materials Project"]}, "opposite_growth": {"chemical_potentials_from_elements_at_0_K_eV": {"Tl": -0.5, "Bi": -0.04}, "in_equilibrium_with": ["solid Bi₂Te₃ from the Materials Project", "solid Bi₄Te₃ from the Materials Project"], "adds_to_formation_energy_eV": 0.75}, "unpaired_electrons": {"0": 0, "-1": 1, "-2": 0}}, "structure": {"cell": {"a": 4.522, "c": 23.504}, "sites": [["Tl", "3a", 0, 0, 0], ["Bi", "3b", 0, 0, 0.5], ["Te", "6c", 0, 0, 0.242]], "relaxed_in": "r²SCAN+rVV10", "starting_structure": "a calculated one from the Materials Project"}, "ground_state": {"method": "r²SCAN+rVV10", "program": "our DFT code", "energy_above_hull_meV_per_atom": 0, "magnetic_order": "none"}, "notes_on_the_results": {"notes": ["Aligned by the mean electrostatic potential, HSE06's valence-band top lies 0.10 eV below r²SCAN+rVV10's, and its conduction-band bottom 0.02 eV above r²SCAN+rVV10's, whose gap is 0.55 eV with the supercell's settings. Spin–orbit coupling is left out, and may narrow that gap by up to about 1 eV. Unless it is said below, a deep level stays put while those edges move, so its depth changes by that edge's shift.", "At a charge of 0 and −1 the hole has a wide orbital made of the band's own states, so that hole's energy is counted from the valence-band top, and moves with it from r²SCAN to HSE06.", "At a charge of −2, it has 6 Te at 3.29 to 3.32 Å, where Bi had 6 Te at 3.15 Å. At a charge of −1, with one unpaired electron, it has 6 Te at 3.23 Å, where Bi had 6 Te at 3.15 Å. At a charge of 0, it has 6 Te at 3.13 to 3.17 Å, where Bi had 6 Te at 3.15 Å.", "No run was made at a positive charge, since the search stops where PBEsol shows no level of the defect's own for more holes, so such a state isn't ruled out.", "With the Fermi level less than 0.30 eV below the conduction-band bottom its energy is below zero, so it would form until it had pushed the Fermi level back.", "The level (0/−1) is probably shallow, since nearly all of its depth is the correction for the cell's size. The charge −1 is stable by only 0.01 eV, which is within this method's error, so it may not be stable at all. Only the nearest neighbours are listed, so longer bonds may be left out."], "on_the_method": {"known_error": "This sort of defect wasn't checked systematically, but donors' levels deeper than 0.1 eV were 0.4 eV from measured ones on average, and anion vacancies' 0.6 eV; formation energies were 0.5 eV off for Schottky and Frenkel pairs, nearly all in halides, and a like calculation of neutral oxygen vacancies was 0.8 eV off."}}, "run_times": {"this_property": ["Our DFT code, r²SCAN single point, 2 runs (4 atoms): 7 s (64 k-points) and 10 s (256 k-points) on 4 vCPUs (AMD EPYC).", "Our DFT code, r²SCAN single point with band energies, 3 runs (4 atoms, 196 k-points): from 5 s (bands at 11 k-points) to 15 s (bands at 98 k-points) on 4 vCPUs (AMD EPYC), summing to 27 s.", "Our DFT code, HSE06 single point with band energies (4 atoms, 108 k-points, bands at 2 k-points): 33 s on 16 vCPUs (AMD EPYC).", "Our DFT code, r²SCAN single point with band energies (4 atoms, 196 k-points, bands at 4 k-points): 8 s on 4 vCPUs (Intel Xeon 6975P-C).", "Our DFT code, r²SCAN DFPT Γ-point phonons, permittivity and Born charges with their ground state (4 atoms, 256 k-points, further k-points of its own for the field's response): 3.3 min on 4 vCPUs (Intel Xeon Platinum 8175M).", "pydefect, finite-size charge corrections, 7 runs: 2 to 3 s each on 4 vCPUs, summing to 17 s.", "Its runs, timed or not, include those on the perfect crystal, and any on an element, but not those behind its hull of competing phases."]}}